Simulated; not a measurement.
{"formula": "CrMnNi14", "space_group": "P4/mmm", "property": "electric field gradients and quadrupole couplings", "method": {"name": "r²SCAN", "program": "our DFT code", "known_error": "In our tests on 74 crystals, none a known magnet or with a U, 83 quadrupole couplings lay typically 10% from the measured ones, but small ones can be far off, and in four salts with nearly degenerate d orbitals Fe's Mössbauer splittings were mostly 1.6 to 3 times too large."}, "notes": ["The gradients are for atoms at rest. Vzz is the tensor's principal value of largest size. A coupling is the size of eQVzz/h, for the isotope's tabulated quadrupole moment Q (Stone, IAEA, INDC(NDS)-0833, 2021). A site's number counts its element's sites in the structure's order.", "The gradients are those of the magnetic state, whose order, uneven filling of the orbitals or slight distortion can give a site a gradient or an asymmetry that the structure's symmetry forbids. Where it makes a site's atoms differ, the largest is given. An NQR line leaves out the hyperfine field of that order, which would split it.", "The remaining notes are on the crystal's structure and ground state.", "r²SCAN puts the magnetic metals Cr, Fe and Co too low in energy beside many of their compounds, so one that has been made can seem unstable, most of all where that element is among its competing phases.", "r²SCAN can give a metal moments that are too large, or that the real one lacks, and can choose the wrong order."], "caution": "Some of these results are doubtful; see the notes after them.", "values": {"sites": {"Cr": {"Vzz_1e21_V_per_m2": -0.6, "asymmetry": 0.0, "isotope": "53Cr", "quadrupole_coupling_size_MHz": 2.19, "highest_NQR_line_MHz": 1.1}, "Mn": {"Vzz_1e21_V_per_m2": -0.44, "asymmetry": 0.0, "Vzz_axis": "along c", "isotope": "55Mn", "quadrupole_coupling_size_MHz": 3.53, "highest_NQR_line_MHz": 1.06}, "Ni1": {"Vzz_1e21_V_per_m2": 0.23, "asymmetry": 0.0, "isotope": "61Ni", "quadrupole_coupling_size_MHz": 0.892, "highest_NQR_line_MHz": 0.446}, "Ni2": {"Vzz_1e21_V_per_m2": -0.28, "asymmetry": 0.0, "isotope": "61Ni", "quadrupole_coupling_size_MHz": 1.11, "highest_NQR_line_MHz": 0.557}, "Ni3": {"Vzz_1e21_V_per_m2": 0.98, "asymmetry": 0.27, "isotope": "61Ni", "quadrupole_coupling_size_MHz": 3.84, "highest_NQR_line_MHz": 1.94}, "Ni4": {"Vzz_1e21_V_per_m2": -1.06, "asymmetry": 0.99, "isotope": "61Ni", "quadrupole_coupling_size_MHz": 4.15, "highest_NQR_line_MHz": 2.39}, "Ni5": {"Vzz_1e21_V_per_m2": 1.89, "asymmetry": 0.25, "isotope": "61Ni", "quadrupole_coupling_size_MHz": 7.41, "highest_NQR_line_MHz": 3.74}}}, "structure": {"cell": {"a": 4.966, "c": 7.047}, "sites": [["Cr", "1a", 0, 0, 0], ["Mn", "1c", 0.5, 0.5, 0], ["Ni", "1b", 0, 0, 0.5], ["Ni", "1d", 0.5, 0.5, 0.5], ["Ni", "2e", 0, 0.5, 0.5], ["Ni", "2f", 0, 0.5, 0], ["Ni", "8r", 0.2496, 0.2496, 0.2563]], "relaxed_in": "r²SCAN", "starting_structure": "a calculated one from the Alexandria database"}, "ground_state": {"method": "r²SCAN", "program": "our DFT code", "energy_above_hull_meV_per_atom": 29, "magnetic_order": "ferromagnetic", "kind_of_order_is_decided_in_this_method": false}, "notes_on_the_results": {"notes": ["By Löwdin's projections, Mn's d orbitals hold 5.70 electrons, and dxy + dx²−y² − (dxz + dyz)/2 − dz² is −0.03, with z along the axis of Vzz. These counts move charge from anions to cations, so they compare only between sites with like neighbours, and to about 0.03 electron. A positive imbalance makes Vzz more positive, but uneven p orbitals, which aren't counted, often outweigh it.", "The gradient at Ni1, Ni2, Ni3, Ni4 and Ni5 is less sure than the known error says. In our repeats of gradients over 0.3 × 10²¹ V/m² that passed our other checks, our DFT code's and VASP's sizes differed by over a quarter at 17 of 48 sites of Ni and 12 of 44 of Ir, against 4% of all others.", "At Cr, Ni1, Ni2, Ni3, Ni4 and Ni5, a coarser mesh of k-points may change the gradient by up to a quarter, or by 0.04 × 10²¹ V/m² where it is small.", "Where the asymmetry is near 1, Vzz's sign and axis say little.", "The remaining notes are on the crystal's structure and ground state.", "The magnetic order is undecided, since the lowest states are too close to rank with confidence."]}, "run_times": {"this_property": ["Our DFT code, r²SCAN single point with electric field gradients, 2 runs (16 atoms, spin-polarised): 1.9 min (1,134 k-points) and 2.4 min (490 k-points) on 16 vCPUs (Intel Xeon).", "Our DFT code, r²SCAN single point (16 atoms, 1,210 k-points, spin-polarised): 2.8 min on 16 vCPUs (Intel Xeon).", "Together these used 1.9 vCPU-hours."]}}